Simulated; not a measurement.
{"property": "core-level binding energies and their shifts (XPS)", "surface": "bare Pd(111)", "species": "GaMe3 (trimethylgallium), after a reaction on the surface. It is split into CH3Ga (bonded to the surface's Pd) and 2 × CH3 (bonded to the surface's Pd). Within the adsorbate 2 Ga–C bonds opened.", "structure_from": "r²SCAN+rVV10 in our DFT code relaxed it, after a search with a learned potential. That search was for the whole adsorbate and met this product on the way, so other products may lie lower, and the barrier to it wasn't calculated. In that functional it lies at -2.97 eV from the clean slab and the free adsorbate.", "series": ["Core levels of the products of the adsorption of the compounds MMe3 on bare Pd(111), changing the central atom M", "Core levels of the products of the adsorption of GaMe3 on the close-packed faces of bare metals, changing the metal"], "slab": "The slab was cut from the bulk crystal, with 4 atomic layers. The lowest 2 are held at the bulk's places. Here its cell has 64 Pd, Ga, 3 C and 9 H in all, on 1.05 nm², which makes 0.95 of the added species per nm².", "definition": "A binding energy is the energy that takes one electron out of that atom's core shell, with the other electrons relaxed and the nuclei held, as in the main line of an X-ray photoelectron spectrum (XPS). It counts from the Fermi level. For a shift from a gas, the clean face's work function is added. A shift is this line less the other, so that a positive one is a higher binding energy. Its initial-state part is the change in the depth of the shell's Kohn–Sham level without a hole, and its final-state part is the rest, which is negative where the hole is better screened. Satellites, multiplets and vibrations are left out.", "method": "Plane-wave PAW DFT in VASP 6.6.1, in r²SCAN, RPBE and PBEsol, all on that one structure, with a cutoff of 450 eV, real-space projectors, Gaussian smearing of 0.15 eV, a shifted 3×3 mesh, and the Coulomb kernel cut off across the vacuum. The PAW files are Pd, Ga_d, C and H. Each energy is the difference of two self-consistent total energies, with and without the hole (ΔSCF). The hole is spherical and has no spin, and the rest of the core is frozen. The runs have no spin. The electron goes to the Fermi level. Our own classical correction, for a charge and its mirror image with the calculated dipole, takes out the repulsion of the hole's periodic images. Charges are Bader's, from critic2, and count the hole's own. They're only a rough guide to a shift, since a hole makes its atom's basin swell, and the border between two atoms of one element moves easily. So a species' gain of Bader electrons overstates what the hole draws from the slab, most of all where its atom is bonded to the surface. A bond here is a distance within about 0.4 Å of the sum of two covalent radii.", "scale": "The calculation gives only differences, so each functional is made to match one measured line of each element, which no shift depends on: Ga 2p3/2 at 1116.4 eV from the Fermi level in gallium (as given by the X-Ray Data Booklet); C 1s at 290.84 eV in CH4 gas (as given by Wang and Chong, 2025); Pd 3d5/2 at 335.08 eV from the Fermi level in palladium (as given by NIST Technical Note 1289).", "known_errors": "Our lab check was on faces of metals, clean and with atoms or small molecules. r²SCAN missed 19 measured shifts of the substrate's own top atoms by 0.07 eV on average, or 20% of their mean size (RPBE by 0.06 eV and PBEsol by 0.06 eV), and by 0.1 at most, and had the right sign in 15 of the 15 of 0.2 eV or more. It missed 34 binding energies by 0.20 eV on average, or 0.05% (RPBE by 0.26 eV and PBEsol by 0.27 eV), and by 0.7 at most. In a change of those from one species or surface to another it missed by 0.29 eV, or 23% of the changes' mean size. That met our own marks. It had no case like this one, with such a species on this sort of substrate, so these values' errors may be larger. The scale of Ga is set in a metallic crystal, and carries over to other materials less well. On such scales r²SCAN's binding energies of gases were off from measurements by -0.1 to +0.1 eV for Sn, -1.2 to -0.3 eV for Ti, -1.1 to -0.3 eV for Cr, +0.3 to +0.4 eV for Fe and +0.2 to +0.9 eV for Co (at most 0.3%), and no other element was tested. A distance between such a line and another element's has that error too, and shifts between like compounds should be surer. On the molecules by which we chose the PAW files, r²SCAN's shifts differed on average from those of all-electron PySCF, whose whole core relaxes, by 0.04 eV for Ga (2%; 4 molecules; 0.29 eV in the final-state part alone), 0.05 eV for C (1%; 10 molecules; 0.03 eV in the final-state part alone) and 0.12 eV for Pd (in a shift of only 0.0; 2 molecules; 0.01 eV in the final-state part alone). In tests on Al, Cu or Ru, a line moved by 0.02 eV on average and 0.07 at most with the holes twice as far apart, at the same coverage (6 holes, in PBEsol); by 0.01 eV on average and 0.02 at most with a finer k-mesh (6 holes, in PBEsol); by 0.04 eV on average and 0.14 at most with a cutoff of 600 eV and exact projectors (6 holes, in r²SCAN). At the top of a tall species the holes' distance moved one by 0.11 eV. No thicker slab of a metal was tested. No shift of a surface species from a free molecule was checked against measurements, and such a one also has the error of the face's vacuum level. The lines are for this coverage, and include the field of the species in the other cells. In three PBEsol tests outside metals, a quarter of the coverage moved a line by 0.14 to 0.37 eV, or 14 to 27% of the species' change to the vacuum level. A line also depends on its structure: bonds 0.02 Å shorter moved one molecule's Hf 4f by 0.22 eV.", "substrate": {"about": "Its own lines are of a hole in a supercell of 64 atoms of the bulk crystal, at the slab's calculated lattice. The scales' crystals have lattices of their own, so even a pure metal's line can differ a little from the one that sets its scale.", "binding_energy_eV": {"Pd 3d5/2": {"r²SCAN": 335.09, "RPBE": 335.09, "PBEsol": 335.09}}, "clean_face's_work_function_eV": {"r²SCAN": 5.28, "RPBE": 5.08, "PBEsol": 5.4}, "work_function_with_the_species_in_r²SCAN_eV": 4.59}, "lines": [{"line": "Ga 2p3/2", "atom": "Ga1", "which_is": "Ga in CH3Ga, bonded to C, and to 3 Pd of the surface", "atoms_like_it_with_itself": 1, "bond_lengths_ang": {"C": [1.95], "surface Pd": [2.4, 2.43, 2.44]}, "height_over_the_clean_face's_outermost_heavy_atom_ang": 1.8, "binding_energy_eV": {"r²SCAN": 1116.2, "RPBE": 1116.23, "PBEsol": 1116.19}, "shifts": [{"from": "free GaMe3's Ga bonded to 3 C", "eV": {"r²SCAN": -1.68, "RPBE": -1.7, "PBEsol": -1.48}, "initial-state_part_in_r²SCAN_eV": 1.52, "final-state_part_in_r²SCAN_eV": -3.2}], "in_r²SCAN": {"bader_charge_without_and_with_the_hole_e": [0.91, 0.9], "species'_gain_of_bader_electrons_with_the_hole": 0.99, "correction_for_the_hole's_images_already_included_eV": 0.0}}, {"line": "C 1s", "atom": "C2", "which_is": "C in CH3, bonded to 3 H, and to Pd of the surface", "atoms_like_it_with_itself": 2, "bond_lengths_ang": {"H": [1.09, 1.09, 1.09], "surface Pd": [2.03]}, "height_over_the_clean_face's_outermost_heavy_atom_ang": 2.2, "binding_energy_eV": {"r²SCAN": 282.86, "RPBE": 282.93, "PBEsol": 282.92}, "shifts": [{"from": "free GaMe3's C bonded to 3 H and Ga", "eV": {"r²SCAN": -1.44, "RPBE": -1.55, "PBEsol": -1.35}, "initial-state_part_in_r²SCAN_eV": 1.71, "final-state_part_in_r²SCAN_eV": -3.15}], "in_r²SCAN": {"bader_charge_without_and_with_the_hole_e": [-0.18, -1.08], "species'_gain_of_bader_electrons_with_the_hole": 0.81, "correction_for_the_hole's_images_already_included_eV": -0.01}}, {"line": "C 1s", "atom": "C3", "which_is": "C in CH3Ga, bonded to 3 H and Ga", "atoms_like_it_with_itself": 1, "bond_lengths_ang": {"H": [1.09, 1.09, 1.09], "Ga": [1.95]}, "height_over_the_clean_face's_outermost_heavy_atom_ang": 3.8, "binding_energy_eV": {"r²SCAN": 283.56, "RPBE": 283.66, "PBEsol": 283.62}, "shifts": [{"from": "free GaMe3's C bonded to 3 H and Ga", "eV": {"r²SCAN": -0.74, "RPBE": -0.82, "PBEsol": -0.66}, "initial-state_part_in_r²SCAN_eV": 1.51, "final-state_part_in_r²SCAN_eV": -2.25}], "in_r²SCAN": {"bader_charge_without_and_with_the_hole_e": [-0.43, -1.2], "species'_gain_of_bader_electrons_with_the_hole": 0.8, "correction_for_the_hole's_images_already_included_eV": -0.13}}, {"line": "Pd 3d5/2", "atom": "Pd4", "which_is": "surface Pd bonded to 9 Pd, and to C of the species", "atoms_like_it_with_itself": 2, "bond_lengths_ang": {"Pd": "2.74 to 2.87", "species C": [2.04]}, "height_over_the_clean_face's_outermost_heavy_atom_ang": 0.2, "binding_energy_eV": {"r²SCAN": 335.9, "RPBE": 335.79, "PBEsol": 335.74}, "shifts": [{"from": "the substrate's own line", "eV": {"r²SCAN": 0.81, "RPBE": 0.71, "PBEsol": 0.66}, "initial-state_part_in_r²SCAN_eV": 0.31, "final-state_part_in_r²SCAN_eV": 0.5}], "in_r²SCAN": {"bader_charge_without_and_with_the_hole_e": [0.08, 0.21], "correction_for_the_hole's_images_already_included_eV": 0.0}}, {"line": "Pd 3d5/2", "atom": "Pd5", "which_is": "surface Pd bonded to 9 Pd, and to Ga of the species", "atoms_like_it_with_itself": 3, "bond_lengths_ang": {"Pd": "2.72 to 2.82", "species Ga": [2.43]}, "height_over_the_clean_face's_outermost_heavy_atom_ang": 0.0, "binding_energy_eV": {"r²SCAN": 335.39, "RPBE": 335.32, "PBEsol": 335.29}, "shifts": [{"from": "the substrate's own line", "eV": {"r²SCAN": 0.3, "RPBE": 0.24, "PBEsol": 0.2}, "initial-state_part_in_r²SCAN_eV": -0.11, "final-state_part_in_r²SCAN_eV": 0.41}], "in_r²SCAN": {"bader_charge_without_and_with_the_hole_e": [-0.16, 0.06], "range_of_the_like_atoms'_initial-state_shifts_from_this_one_eV": [0.0, 0.08], "correction_for_the_hole's_images_already_included_eV": 0.0}}], "agreement_of_the_functionals": {"shifts_whose_sign_they_agree_on": 5, "shifts_whose_sign_they_disagree_on": 0, "their_mean_span": "0.17 eV, or 17% of the shifts' mean size"}, "clean_face's_top_atoms'_binding_energies_in_r²SCAN_eV": ["Pd bonded to 9 Pd, 0.0 Å deep: 334.83", "Pd bonded to 12 Pd, 2.2 Å deep: 335.02"], "structure": {"about": "In Å, with z along the outward normal. The atoms with lines are numbered, and the rest of the species and the slab's nearest atoms follow.", "cell_ang": [[11.004, 0.0, 0.0], [-5.502, 9.529, 0.0], [0.0, 0.0, 21.0]], "atoms": ["Ga1 0.00 0.00 0.00", "C2 1.27 4.37 0.32", "C3 0.06 0.03 1.95", "Pd4 2.83 1.63 -1.65", "Pd5 1.45 -0.77 -1.79", "H 2.28 4.33 0.71", "H 0.65 3.57 0.72", "H 0.81 5.34 0.53", "H -0.10 1.05 2.30", "H 1.03 -0.33 2.29", "H -0.73 -0.61 2.34", "C 3.22 1.52 0.35", "H 3.48 0.49 0.61", "H 4.04 2.20 0.57", "H 2.30 1.83 0.85", "Pd 1.41 4.04 -1.68", "Pd -1.37 -0.77 -1.81", "Pd 0.05 1.67 -1.78", "Pd 5.54 -3.12 -1.84", "Pd 2.79 -3.14 -1.82", "Pd 4.18 -0.76 -1.83", "Pd 5.56 1.64 -1.83", "Pd 4.18 4.02 -1.82", "Pd 0.05 -3.14 -1.81", "Pd 2.80 0.06 -4.05", "Pd 1.42 -2.34 -4.08", "Pd 0.05 0.05 -4.06", "Pd 1.44 2.43 -4.01", "Pd 4.17 2.42 -4.06", "Pd -1.34 4.02 -1.81", "Pd -2.70 -3.13 -1.83"]}, "run_times": ["the ground state of a slab in VASP, in PBEsol and then RPBE and then r²SCAN (77 atoms): 1,849 s on 16 vCPUs (AMD EPYC).", "a core hole of a slab in VASP, in PBEsol and then RPBE and then r²SCAN, 5 runs (77 atoms): 1,378 to 3,171 s each on 16 vCPUs (AMD EPYC, Intel Xeon)."]}